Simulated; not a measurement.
{"formula": "Ba3Al2Sb4", "space_group": "Pnma", "property": "Mössbauer parameters", "of": {"nucleus": "121Sb"}, "method": {"name": "r²SCAN+rVV10", "program": "dft", "known_error": "In our tests its isomer shifts missed 16 measured ones by 0.5 mm/s on average, and its quadrupole couplings missed 83 measured ones of various elements, three of them Sb's, by 10% in the median."}, "notes": ["The parameters are for atoms at rest. Velocities are for the γ ray of 37.13 keV. The coupling is eQVzz, for the ground level's tabulated quadrupole moment Q of −543 mb (Stone, IAEA, INDC(NDS)-0833, 2021). A site's number counts its element's sites in the structure's order.", "The isomer shift is against InSb, from the density at the nucleus by a straight line that is fitted to the measured shifts of 16 sites. In our tests that line put InSb itself at +0.47 mm/s, and not at zero. How well it ranks similar crystals hasn't been tested.", "Spin–orbit coupling is left out, which can move the gradients at and beside Sb. In our tests it moved some heavy elements' by next to nothing, and Bi's in Bi₂Se₃ by over half.", "Where the asymmetry is near 1, the signs and Vzz's axis say little.", "The remaining notes are on the crystal's structure and ground state.", "Without spin–orbit coupling, a narrow gap in r²SCAN+rVV10 of a compound of Sb, Te, Hg or Tl can be too wide as well as too narrow.", "With spin–orbit coupling a gap in r²SCAN+rVV10 is usually too narrow, so it needn't be nearer the real one than the gap without."], "caution": "The crystal's structure or ground state is in some doubt; see the notes after the results.", "values": {"sites": {"Sb1": {"isomer_shift_mm_per_s": 0.77, "quadrupole_coupling_mm_per_s": 9.5, "Vzz_1e21_V_per_m2": -21.7, "asymmetry": 0.02, "Vzz_axis": "at 82° to its shortest bond (to Al)"}, "Sb2": {"isomer_shift_mm_per_s": 0.71, "quadrupole_coupling_mm_per_s": 8.13, "Vzz_1e21_V_per_m2": -18.6, "asymmetry": 0.43, "Vzz_axis": "at 87° to its shortest bond (to Al)"}, "Sb3": {"isomer_shift_mm_per_s": 1.03, "quadrupole_coupling_mm_per_s": 4.55, "Vzz_1e21_V_per_m2": -10.4, "asymmetry": 0.82, "Vzz_axis": "at 88° to its shortest bond (to Al)"}}, "mean_isomer_shift_mm_per_s": 0.88}, "structure": {"cell": {"a": 7.904, "b": 12.442, "c": 12.642}, "sites": [["Ba", "4c", 0.0883, 0.25, 0.2482], ["Ba", "8d", 0.0878, 0.0709, 0.864], ["Al", "8d", 0.061, 0.1284, 0.5399], ["Sb", "4c", 0.3292, 0.25, 0.4722], ["Sb", "4c", 0.4047, 0.25, 0.8153], ["Sb", "8d", 0.1663, 0.5628, 0.6128]], "relaxed_in": "r²SCAN+rVV10", "starting_structure": "a guess, made by putting other elements into another crystal's structure, and relaxing or resizing it with learned potentials"}, "ground_state": {"method": "r²SCAN+rVV10", "program": "dft", "energy_above_hull_meV_per_atom": 3, "magnetic_order": "none"}, "notes_on_the_results": {"notes": ["By Löwdin's projections, Sb1's valence shell holds 1.51 s and 3.83 p electrons, of which the p orbital along the axis of Vzz holds 1.43 electrons, and the two across it 1.20 each on average; Sb2's valence shell holds 1.49 s and 3.78 p electrons, of which the p orbital along the axis of Vzz holds 1.40 electrons, and the two across it 1.19 each on average; Sb3's valence shell holds 1.49 s and 3.86 p electrons, of which the p orbital along the axis of Vzz holds 1.41 electrons, and the two across it 1.23 each on average. These counts move charge from anions to cations, so they compare only between sites with like neighbours, and to about 0.03 electron. In our tests such counts followed large changes of a gradient, but not always those of about 10%. In a few test crystals an s electron was worth about −19 mm/s of shift, and a p electron +1.", "The remaining notes are on the crystal's structure and ground state.", "The ground state's band edges weren't searched for again with spin–orbit coupling, so its gap with that may be too wide."]}, "run_times": {"this_property": ["r²SCAN+rVV10 single point with electric field gradients (36 atoms, 45 k-points): 30 s on 16 vCPUs (AMD EPYC).", "r²SCAN+rVV10 single point (36 atoms, 45 k-points): 52 s on 16 vCPUs (AMD EPYC).", "Together these used 22 vCPU-minutes."]}}